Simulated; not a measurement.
{"formula": "Sc6PtSe2", "space_group": "P-62m", "property": "optical response and colour of a metal", "method": {"name": "r²SCAN", "program": "dft", "known_error": "In our tests on 21 metals, its reflectance near 633 nm missed the measured one by 4 percentage points in the median, but by 19 to 28 in copper, TiN and AuAl₂, and in an earlier test by 38 in VN."}, "notes": ["The spectrum is that of independent particles, without local fields or spin–orbit coupling. The free electrons' damping isn't calculated, but taken as 0.1 eV. The transitions between bands are smeared by 0.1 eV, and their lifetimes, which would smooth peaks and dips, are left out.", "A reflectance is a flat surface's at normal incidence, and the colour is that of its mirror reflection in daylight. They and ε are means over polarisations. The film is free-standing and has that mean ε, and the sunlight is AM1.5G. The sphere is far smaller than the wavelength, and a value for a range is a mean over photon energy. The dip is the lowest clear local minimum from 390 to 750 nm, and its place is only rough.", "These are the figures of the magnetic order that is given, and can change much with that order. The plasma energy and colour can be far off if the moments are false.", "The lowest plasmon is taken as the first energy at which ε₁ rises through zero with an ε₂ under 2, or under 5 if that zero is sharp. The strongest peak of energy loss can lie far higher. Over 8 eV ε₁ often grazes zero, so the plasmon can be many eV wide, and another zero could have counted. Its energy hasn't been tested against measurement."], "caution": "The crystal's structure or ground state is in some doubt; see the notes after the results.", "structure": {"cell": {"a": 7.52, "c": 3.714}, "sites": [["Sc", "3f", 0.3998, 0, 0], ["Sc", "3g", 0.7445, 0, 0.5], ["Pt", "1a", 0, 0, 0], ["Se", "2d", "1/3", "2/3", 0.5]], "relaxed_in": "r²SCAN", "starting_structure": "a calculated one from the Alexandria database"}, "values": {"unscreened_plasma_energy_of_free_electrons_eV": 2.24, "least_unscreened_plasma_energy_over_polarisations_eV": 1.35, "polarisation_of_plasmon_and_onset": "along c", "lowest_plasmon_eV": 9.99, "interband_onset_eV": null, "reflectance_percent": {"450 nm": 36, "550 nm": 54, "633 nm": 58, "650 nm": 59}, "permittivity_at_633_nm": {"ε1": -4.8, "ε2": 17}, "dip_in_reflectance": {"wavelength_nm": 460, "reflectance_percent": 36}, "interband_ε2": {"0.5 eV": 46, "0.75 eV": 36, "1 eV": 23, "1.25 eV": 34, "1.5 eV": 27, "2 eV": 16, "3 eV": 12, "5 eV": 7.1}, "plasmonic_quality_−ε1/ε2_at_633_nm": 0.29, "colour_CIELAB": {"L*": 77, "a*": 1, "b*": 16, "C*": 16}, "sunlight_absorbed_by_an_opaque_piece_percent": 45, "daylight_through_a_10_nm_film_percent": 35, "width_of_hyperbolic_range_eV": 0.0, "absorption_of_a_small_sphere_in_water_um2_per_um3": {"400 to 700 nm": 21, "700 to 1350 nm": 4.8}, "mean_interband_ε2_from_800_to_2500_nm": 32}, "ground_state": {"method": "r²SCAN", "program": "dft", "energy_above_hull_meV_per_atom": 101, "magnetic_order": "ferromagnetic", "kind_of_order_is_decided_in_this_method": false}, "notes_on_the_results": {"notes": ["The free electrons' plasma energy is 2.24 eV (1.3 across c and 3.4 along c). The plasmon is given for light polarised along c, where the crystal conducts best. That polarisation's ε₁ first rises through zero at 0.94 eV, but with an ε₂ of 21 that is too damped to count as a plasmon. The lowest zero that is sharp, or has little loss, is the plasmon at 9.99 eV.", "Up to 8 eV, the mean ε₂ of the transitions between bands has local peaks of 34 at 1.2 eV, 12 at 3.0 eV and 9.3 at 4.5 eV. For light polarised along c, the ε₂ of the transitions between bands is already over 1 at 0.3 eV, the lowest energy that is looked at, so no onset is given. A clear window, in which it stays under 1 just above the plasmon, is looked for only where the plasmon lies under 5 eV.", "At 633 nm, depending on the polarisation, it reflects 56% across c and 64% along c, a contrast of 9 points by the unrounded values.", "Between 0.5 and 5 eV, a small sphere of it in water absorbs with its most prominent peak at 2.43 eV, where its cross-section for each volume is 29 μm² per μm³ and ε is −2.9 + 5.8i for the polarisation that absorbs most. By 5 eV that cross-section has risen further, to 57. The sphere's plasmon needs ε₁ near −3.5 and a small ε₂.", "From 0.3 eV, the lowest energy that is looked at, to 0.94 eV, ε₁ is negative for one polarisation and positive for another, and that is the widest of several such stretches. But to count as hyperbolic it has to be larger in size than ε₂ in both, and no such range is 0.05 eV wide. Within that stretch it comes nearest at 0.52 eV, where ε is 21 + 46i across c and −42 + 53i along c.", "The remaining notes are on the crystal's structure and ground state.", "The magnetic order is undecided, since the lowest states are too close to rank with confidence. DFT often gives a metal weak moments that the real one lacks, so this one's may not be real."]}, "run_times": {"this_property": ["r²SCAN single point with independent-particle optics (9 atoms, 637 k-points, 150 bands, k·p interpolation between the k-points, spin-polarised): 3.7 min on 4 vCPUs (AMD EPYC)."]}}